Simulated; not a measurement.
{"formula": "TiRh4Al3", "space_group": "P4/mmm", "property": "optical response and colour of a metal", "method": {"name": "r²SCAN", "program": "dft", "known_error": "In our tests on 21 metals, its reflectance near 633 nm missed the measured one by 4 percentage points in the median, but by 19 to 28 in copper, TiN and AuAl₂, and in an earlier test by 38 in VN."}, "notes": ["The spectrum is that of independent particles, without local fields or spin–orbit coupling. The free electrons' damping isn't calculated, but taken as 0.1 eV. The transitions between bands are smeared by 0.1 eV, and their lifetimes, which would smooth peaks and dips, are left out.", "A reflectance is a flat surface's at normal incidence, and the colour is that of its mirror reflection in daylight. They and ε are means over polarisations. The film is free-standing and has that mean ε, and the sunlight is AM1.5G. The sphere is far smaller than the wavelength, and a value for a range is a mean over photon energy.", "The lowest plasmon is taken as the first energy at which ε₁ rises through zero with an ε₂ under 2, or under 5 if that zero is sharp. The strongest peak of energy loss can lie far higher. Over 8 eV ε₁ often grazes zero, so the plasmon can be many eV wide, and another zero could have counted. Its energy hasn't been tested against measurement."], "structure": {"cell": {"a": 4.254, "c": 6.018}, "sites": [["Ti", "1a", 0, 0, 0], ["Rh", "4i", 0, 0.5, 0.2531], ["Al", "1b", 0, 0, 0.5], ["Al", "1c", 0.5, 0.5, 0], ["Al", "1d", 0.5, 0.5, 0.5]], "relaxed_in": "r²SCAN", "starting_structure": "a calculated one from the Alexandria database"}, "values": {"unscreened_plasma_energy_of_free_electrons_eV": 3.99, "polarisation_of_plasmon_and_onset": "none, as they are those of the mean ε", "lowest_plasmon_eV": 19.44, "interband_onset_eV": null, "reflectance_percent": {"450 nm": 46, "550 nm": 44, "633 nm": 41, "650 nm": 40}, "permittivity_at_633_nm": {"ε1": 12, "ε2": 12}, "interband_ε2": {"0.5 eV": 25, "0.75 eV": 16, "1 eV": 19, "1.25 eV": 17, "1.5 eV": 9.9, "2 eV": 12, "3 eV": 15, "5 eV": 9.1}, "colour_CIELAB": {"L*": 72, "a*": -2, "b*": -2, "C*": 3}, "sunlight_absorbed_by_an_opaque_piece_percent": 53, "daylight_through_a_10_nm_film_percent": 28, "width_of_hyperbolic_range_eV": 0.0, "absorption_of_a_small_sphere_in_water_um2_per_um3": {"400 to 700 nm": 9.3, "700 to 1350 nm": 7.5}, "mean_interband_ε2_from_800_to_2500_nm": 17}, "ground_state": {"method": "r²SCAN", "program": "dft", "energy_above_hull_meV_per_atom": 11, "magnetic_order": "none"}, "notes_on_the_results": {"notes": ["The mean ε₁ first rises through zero at 0.96 eV, but with an ε₂ of 21 that is too damped to count as a plasmon. The lowest zero that is sharp, or has little loss, is the plasmon at 19.44 eV.", "Up to 8 eV, the mean ε₂ of the transitions between bands has a local peak of 20 at 3.4 eV. It is already over 1 at 0.3 eV, the lowest energy that is looked at, so no onset is given. A clear window, in which it stays under 1 just above the plasmon, is looked for only where the plasmon lies under 5 eV.", "At 633 nm, depending on the polarisation, it reflects 42% across c and 39% along c, a contrast of 3 points.", "Between 0.5 and 5 eV, a small sphere of it in water absorbs with its most prominent peak at 1.44 eV, where its cross-section for each volume is 11 μm² per μm³ and ε is 2.5 + 8.5i for the polarisation that absorbs most. By 5 eV that cross-section has risen further, to 55. The sphere's plasmon needs ε₁ near −3.5 and a small ε₂.", "From 5.12 eV to 5.83 eV, ε₁ is negative for one polarisation and positive for another, and that is the widest of several such stretches. But to count as hyperbolic it has to be larger in size than ε₂ in both, and no such range is 0.05 eV wide. Within that stretch it comes nearest at 5.35 eV, where ε is −1.1 + 7.9i across c and 1.0 + 7.3i along c."]}, "run_times": {"this_property": ["r²SCAN single point with independent-particle optics (8 atoms, 490 k-points, 245-point k-mesh for the optics, 106 bands, k·p interpolation between the k-points): 54 s on 4 vCPUs (AMD EPYC)."]}}